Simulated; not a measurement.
{"formula": "BaNiPdGe2", "space_group": "I-4m2", "property": "electric field gradients and quadrupole couplings", "method": {"name": "r²SCAN", "program": "our DFT code", "known_error": "In our tests on 74 crystals, 83 quadrupole couplings of various elements lay typically 10% from the measured ones, and within 25% four times in five, though small ones can be far off."}, "notes": ["The gradients are for atoms at rest. Vzz is the tensor's principal value of largest size. A coupling is the size of eQVzz/h, for the isotope's tabulated quadrupole moment Q (Stone, IAEA, INDC(NDS)-0833, 2021).", "The gradient at Pd is what is left of large parts that cancel. In our repeats of gradients over 0.3 × 10²¹ V/m² that passed our other checks, our DFT code's and VASP's sizes differed by over a quarter at 3 of 36 sites of Pd and 12 of 55 of Pt."], "caution": "Some of these results are doubtful; see the notes after them.", "values": {"sites": {"Ba": {"Vzz_1e21_V_per_m2": -7.89, "asymmetry": 0.0, "Vzz_axis": "along c", "isotope": "137Ba", "quadrupole_coupling_size_MHz": 45.0, "highest_NQR_line_MHz": 22.5}, "Ni": {"Vzz_1e21_V_per_m2": null}, "Pd": {"Vzz_1e21_V_per_m2": 4.84, "asymmetry": 0.0, "isotope": "105Pd", "quadrupole_coupling_size_MHz": 77.3, "highest_NQR_line_MHz": 23.2}, "Ge": {"Vzz_1e21_V_per_m2": 7.79, "asymmetry": 0.2, "isotope": "73Ge", "quadrupole_coupling_size_MHz": 36.9, "highest_NQR_line_MHz": 6.13}}}, "structure": {"cell": {"a": 4.321, "c": 11.483}, "sites": [["Ba", "2a", 0, 0, 0], ["Ni", "2c", 0, 0.5, 0.25], ["Pd", "2d", 0, 0.5, 0.75], ["Ge", "4e", 0, 0, 0.3463]], "relaxed_in": "r²SCAN", "starting_structure": "a calculated one from the Alexandria database"}, "ground_state": {"method": "r²SCAN", "program": "our DFT code", "energy_above_hull_meV_per_atom": 63, "magnetic_order": "none"}, "notes_on_the_results": {"notes": ["In 10²¹ V/m², Vzz comes out as +0.32 (asymmetry 0.00) at Ni. That isn't given as a value, since it changes much with the k-points.", "At Pd and Ge, a coarser mesh of k-points may change the gradient by up to a quarter, or by 0.04 × 10²¹ V/m² where it is small."]}, "run_times": {"this_property": ["Our DFT code, r²SCAN single point with electric field gradients, 2 runs (5 atoms): 37 s (1,728 k-points) and 67 s (4,000 k-points) on 4 vCPUs (Intel Xeon)."]}}